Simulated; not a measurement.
{"formula": "C2H9ClFeN3O3S", "space_group": "P-1", "property": "refractive index and optical absorption", "method": {"name": "r²SCAN+rVV10 by independent particles, moved to HSE06's gap, without excitons, local fields, phonons or spin–orbit coupling", "program": "dft", "known_error": "In our tests on three crystals of molecules or rare-gas atoms the refractive index was 6 to 9% too high, partly because their relaxed cells are denser than the measured ones."}, "notes": ["The onsets rest on HSE06's gap, which is too narrow in such crystals, and leave out excitons, which lower a real edge and so take back much of that error, or reverse it. In our two tests, that gap lay 0.3 and 0.4 eV above the measured edge of absorption.", "Coordinates of k are in the reciprocal axes of the conventional cell."], "caution": "Some of these results are doubtful; see the notes after them.", "values": {"refractive_index_at_long_wavelengths": 2.06, "electronic_permittivity": 4.23, "refractive_index_at_589_nm": 2.26, "refractive_index_at_589_nm_by_polarisation": {"at 35° from a": 1.79, "at 19° from c": 2.42, "at 14° from b": 2.51}, "birefringence_at_long_wavelengths": 0.49, "birefringence_at_589_nm": 0.721, "abbe_number": null, "onset_of_direct_absorption_at_1_per_μm_eV": 2.58, "onset_above_band_gap_eV": 0.04, "onset_of_direct_absorption_at_10_per_μm_eV": 2.85, "direct_absorption_at_589_nm_per_μm": 0, "efficiency_of_an_ideal_solar_cell_0.5_μm_thick_by_direct_absorption_percent": 9.6}, "structure": {"cell": {"a": 6.464, "b": 7.87, "c": 9.546, "alpha": 106.98, "beta": 90.64, "gamma": 113.1}, "sites": [["Fe", "2i", 0.0329, 0.3408, 0.4465], ["C", "2i", 0.252, 0.6566, 0.2782], ["C", "2i", 0.3349, 0.8683, 0.2849], ["O", "2i", 0.0891, 0.9011, 0.8472], ["O", "2i", 0.1615, 0.3384, 0.9516], ["O", "2i", 0.2059, 0.1784, 0.6149], ["N", "2i", 0.0451, 0.7891, 0.7281], ["N", "2i", 0.1433, 0.263, 0.555], ["N", "2i", 0.2875, 0.8773, 0.1351], ["H", "2i", 0.0772, 0.5715, 0.2234], ["H", "2i", 0.112, 0.806, 0.0986], ["H", "2i", 0.2654, 0.3127, 0.0088], ["H", "2i", 0.247, 0.9429, 0.3583], ["H", "2i", 0.2573, 0.4363, 0.9094], ["H", "2i", 0.3592, 0.5898, 0.2197], ["H", "2i", 0.3478, 1.0216, 0.1376], ["H", "2i", 0.3644, 0.8098, 0.0566], ["H", "2i", 0.5168, 0.9484, 0.323], ["S", "2i", 0.2708, 0.6382, 0.4639], ["Cl", "2i", 0.4709, 0.6836, 0.8479]], "relaxed_in": "r²SCAN+rVV10", "starting_structure": "a measured one from the Crystallography Open Database"}, "ground_state": {"method": "r²SCAN+rVV10", "program": "dft", "energy_above_hull_meV_per_atom": 317, "magnetic_order": "none"}, "notes_on_the_results": {"notes": ["Every transition is moved up by 0.72 eV, which makes the least direct gap 2.55 eV, as in HSE06. That is also its band gap, to within 0.02 eV.", "The transition across r²SCAN+rVV10's least direct gap, at the zone-boundary point k = (0, 0.5, 0), is forbidden or nearly so: its Kane energy 2|p|²/m is under 0.01 eV. The first transition at that point whose mean Kane energy is 1 eV or more lies 2.50 eV higher.", "Some polarisation reaches 1 per μm at 2.56 eV, and each has done so by 2.92 eV. But they don't all reach it at once until 3.42 eV.", "Up to 10 eV, the mean ε₂, smoothed by 0.1 eV, has 6 peaks, of which the lowest in energy and the most prominent are 4.0 at 3.0 eV, 6.6 at 3.8 eV, 5.0 at 4.9 eV and 5.0 at 5.2 eV.", "The mean index rises by 0.3231 from 656 to 486 nm, for an Abbe number of 3.9, which doesn't count, since the crystal absorbs at or near those wavelengths.", "Sunlight (AM1.5G) offers 5.7 mA/cm² above the band gap of 2.54 eV, of which a film 500 nm thick on a mirror, with no reflection at its front, absorbs 4.6. With only the radiative loss of a perfect absorber with that gap, a film's efficiency would be 9.6%.", "If this gap lies between the filled and the empty d levels of Fe, HSE06 may overstate it, since in pyrite it sets such levels over 1 eV farther apart than GW does (Zhang and Jiang, 2021, Front. Chem. 9, 747972). The onsets would then be too high, and the index too low.", "The remaining notes are on the crystal's structure and ground state.", "Its volume ends 6% smaller than in the measured structure from which it began. The calculation leaves out thermal and zero-point expansion.", "In our tests on crystals of molecules, so narrow a gap in r²SCAN+rVV10 was typically 40 to 50% narrower than HSE06's."]}, "run_times": {"this_property": ["HSE06 single point with band energies (40 atoms, 24 k-points, bands at 4 k-points): 22 s on 32 vCPUs (AMD EPYC).", "r²SCAN+rVV10 single point with independent-particle optics (40 atoms, 48 k-points, 24-point k-mesh for the optics, 190 bands, k·p interpolation between the k-points): 33 s on 16 vCPUs (AMD EPYC).", "r²SCAN+rVV10 single point with independent-particle optics (40 atoms, 48 k-points, 1 k-point for the optics, 63 empty bands): 28 s on 16 vCPUs (AMD EPYC).", "Together these used 28 vCPU-minutes."]}}